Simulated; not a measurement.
{"formula": "CaMg3O4", "space_group": "Cmmm", "property": "orbital make-up of the electronic states", "method": {"name": "r²SCAN, with Löwdin's projections of the states", "program": "our DFT code", "known_error": "In our tests on 61 crystals, our DFT code and VASP agreed within 0.05 eV on a centre and 1 point on a share nine times in ten, but another choice of orbitals often changes a share by 10 to 60% of itself, and typically moves a centre by 0.1 eV, or by 0.3 for an early metal's d and 0.7 for a metal's p."}, "notes": ["Our DFT code projects the states on free atoms' orbitals, made orthogonal by Löwdin's method, and our own script averages over energy, so counts and shares are approximate.", "A shell's centre is the mean energy of the middle 80% of its filled states, over all its element's atoms, and its marks are the means around their 10% and 90% points. Its count includes its share of the bonds, so a formally empty shell has one too.", "What a shell has below the lowest energy that is counted, as in the 2s bands of N, O and F, is left out, so its count can be short.", "Energies are from the valence-band top, and states are counted down to −12 eV. A shell may have gaps between its marks, so its centre is a mean and needn't be a level. Weight in a distant band can pull a mark far out, and the centre too.", "The shares of the highest filled and the lowest empty state are means over any states that are degenerate with them. Those within 0.3 eV can differ, since a flatter band nearby can outweigh that state.", "The empty d shell of Ca is projected on for the shares, and not for the counts.", "The d shell of Ca is wide enough to take in part of the neighbours' states, so its weight in the filled states can be too high.", "The remaining notes are on the crystal's structure and ground state.", "The gap in r²SCAN is typically 20 to 30% too narrow, by our tests."], "caution": "Some of these results are doubtful; see the notes after them.", "values": {"filled_shells": {"O 2p": {"electrons_per_atom": 5.5, "centre_eV": -1.65, "lower_mark_eV": -3.3, "upper_mark_eV": -0.5}}, "shares_within_0.3_eV_of_the_valence_band_top_percent": {"O 2p": 97, "Ca 3d": 1, "the rest": 2}, "shares_within_0.3_eV_of_the_conduction_band_bottom_percent": {"O 2p": 3, "Ca 3d": 1, "the rest": 95}, "shares_of_the_highest_filled_state_percent": {"O 2p": 98, "the rest": 2}, "shares_of_the_lowest_empty_state_percent": {"Ca 3d": 1, "the rest": 99}}, "structure": {"cell": {"a": 6.194, "b": 8.747, "c": 3.089}, "sites": [["Ca", "2a", 0, 0, 0], ["Mg", "2b", 0.5, 0, 0], ["Mg", "4f", 0.25, 0.25, 0.5], ["O", "4h", 0.268, 0, 0.5], ["O", "4i", 0, 0.2588, 0]], "relaxed_in": "r²SCAN", "starting_structure": "a calculated one from the Alexandria database"}, "ground_state": {"method": "r²SCAN", "program": "our DFT code", "energy_above_hull_meV_per_atom": 97, "magnetic_order": "none"}, "notes_on_the_results": {"notes": ["The rest of the states lies in shells that aren't named, such as most elements' outer s, or in no orbital, as between the atoms. At the conduction-band bottom it is so large that the named shells are a poor description. Most metals' empty p shells aren't projected on, so their neighbours' counts and shares take in part of that weight."]}, "run_times": {"this_property": ["Our DFT code, r²SCAN single point with density of states, 2 runs (8 atoms, 200 k-points, 2,178-point k-mesh for the density of states): 6 to 8 s each on 16 vCPUs (AMD EPYC).", "Of these, the runs added for the analysis of the shells (methods run: r²SCAN) used 2.1 vCPU-minutes.", "Of these, the runs added for the analysis of the band edges (methods run: r²SCAN) used 96 vCPU-seconds.", "A calculation may also rest on runs that weren't added for it."]}}